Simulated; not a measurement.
{"material": "amorphous HfSiO₄ on 4H-SiC", "family": "amorphous insulators on GaN and silicon carbide", "design": {"channel": "4H-SiC", "host": "Hf", "guest": "Si", "share": 0.5, "nitrogen": 0}, "what": "one periodic stack of amorphous HfSiO₄ and 4H-SiC(0001), with two interfaces", "formula": "Hf17C120H24O80Si137", "method": "Quenched from the melt with the learned potential PET-MAD, and partly relaxed in r²SCAN with the channel's inner planes held. The barriers use this stack's line-up, HSE06 edges for the channel, and dielectric-dependent PBE0 edges for the vibrating glass. The channel is two mirrored halves, whose backs are capped with hydrogen and face each other across a gap.", "check_against_measurements": {"summary": "Barriers for holes were compared with 18 photoemission values from three groups, mostly of simple oxides on GaN. A change of insulator within one group's values was 0.63 eV off, against 1.03 eV for predicting no change, but among the metal oxides alone it was hardly better than predicting no change. Barriers for electrons failed the same check (1.6 eV off, no better than no change), and oxynitrides, the interface's own dipole and the other properties are unchecked.", "properties": {"barrier for holes": {"bar": "missed, with an error in a change of 0.63 eV, where 0.5 was allowed and predicting no change gives 1.03", "least_change_taken_as_resolved": "0.65 eV"}}, "failed": {"barrier for electrons": "an error in a change of 1.63 eV, against a bar of 0.50 and 1.60 for predicting no change"}}, "known_limit": "Against 12 measured cases on GaN and SiC, ten of this method's conduction edges were within about 0.8 eV, as often high as low. MgO's was about 3 eV too low, and that of an oxide of Al and Ti 1.5 eV too high. So a change in the barrier for electrons between insulators was no better than predicting none.", "caveats": ["By our own rule, a cell is partly crystallised if its cations' strongest Bragg peak is over half a perfect crystal's. Glassy ones have 0.15 to 0.4 of it, and some lie between.", "The hybrid's gaps of these glasses can miss those of real films by about 2 eV either way. Silica's is 9.9 eV against a measured 8.9 (Afanas'ev and Stesmans, 2000), and MgO's barriers on GaN are 2.3 eV for holes and 0.1 for electrons, against a measured 1.2 and 2.8 (Supardan and colleagues, 2019)."], "against_photoemission": "This very pair wasn't compared. In the check's Al₂Hf₂O₇ on 4H-SiC, the insulator's conduction edge over the channel's valence edge is 0.24 eV below one group's measured value, and the barrier for holes is 1.01 eV above one group's measured value. In the check's HfO₂ on 4H-SiC, the insulator's conduction edge over the channel's valence edge is 0.23 eV above one group's measured value, and the barrier for holes is 0.57 eV above one group's measured value. In the check's SiO₂ on 4H-SiC, the insulator's conduction edge over the channel's valence edge is 0.13 eV above one group's measured value, and the barrier for holes is 0.88 eV above one group's measured value. This design may miss by another amount.", "quench_ps": 13.8, "partly_crystallised": false, "strongest_bragg_peak_of_the_cations": 0.324, "barriers_ev": {"electrons": 1.505, "holes": 2.919}, "r2scan_gap_at_one_k_point_ev": 2.732, "largest_force_left_ev_angstrom": 0.102, "structure_from_learned_potential": {"lattice_angstrom": [[9.228, 5.328, 0.0], [-9.228, 5.328, 0.0], [0.0, 0.0, 45.478]], "sites_fractional": [["Si", 0.9977, 0.5053, 0.6022], ["Si", 0.1624, 0.8374, 0.6037], ["Si", 0.9962, 0.0004, 0.6021], ["Si", 0.1655, 0.3347, 0.6021], ["Si", 0.3323, 0.6713, 0.6015], ["Si", 0.3262, 0.1648, 0.6031], ["Si", 0.4949, 0.501, 0.6014], ["Si", 0.6594, 0.8344, 0.6028], ["Si", 0.4956, 0.9989, 0.6019], ["Si", 0.6602, 0.3355, 0.6031], ["Si", 0.8232, 0.6626, 0.604], ["Si", 0.831, 0.1717, 0.6021], ["C", 0.1648, 0.6714, 0.5893], ["C", 0.3297, 0.0008, 0.5889], ["C", 0.1628, 0.1674, 0.5882], ["C", 0.3297, 0.5022, 0.5886], ["C", 0.4976, 0.8353, 0.587], ["C", 0.4933, 0.3319, 0.5887], ["C", 0.6627, 0.669, 0.5888], ["C", 0.8293, 0.0016, 0.5898], ["C", 0.6624, 0.1691, 0.5895], ["C", 0.8287, 0.5, 0.5889], ["C", 0.9927, 0.8301, 0.5895], ["C", 0.9994, 0.3374, 0.589], ["Si", 0.1665, 0.6682, 0.5474], ["Si", 0.3326, 1.0, 0.5474], ["Si", 0.1663, 0.1669, 0.5471], ["Si", 0.3329, 0.5004, 0.547], ["Si", 0.4997, 0.8335, 0.5466], ["Si", 0.4986, 0.3325, 0.5473], ["Si", 0.6664, 0.6674, 0.5473], ["Si", 0.8325, 0.0, 0.5476], ["Si", 0.6657, 0.1673, 0.5475], ["Si", 0.8324, 0.5001, 0.5474], ["Si", 0.9984, 0.832, 0.5477], ["Si", 0.0001, 0.3341, 0.5473], ["C", 0.1667, 0.5, 0.5335], ["C", 0.3333, 0.8333, 0.5335], ["C", 0.1667, 1.0, 0.5335], ["C", 0.3333, 0.3333, 0.5335], ["C", 0.5, 0.6667, 0.5335], ["C", 0.5, 0.1667, 0.5335], ["C", 0.6667, 0.5, 0.5335], ["C", 0.8333, 0.8333, 0.5335], ["C", 0.6667, 1.0, 0.5335], ["C", 0.8333, 0.3333, 0.5335], ["C", 0.0, 0.6667, 0.5335], ["C", 0.0, 0.1667, 0.5335], ["Si", 0.1667, 0.5, 0.4919], ["Si", 0.3333, 0.8333, 0.4919], ["Si", 0.1667, 1.0, 0.4919], ["Si", 0.3333, 0.3333, 0.4919], ["Si", 0.5, 0.6667, 0.4919], ["Si", 0.5, 0.1667, 0.4919], ["Si", 0.6667, 0.5, 0.4919], ["Si", 0.8333, 0.8333, 0.4919], ["Si", 0.6667, 1.0, 0.4919], ["Si", 0.8333, 0.3333, 0.4919], ["Si", 0.0, 0.6667, 0.4919], ["Si", 0.0, 0.1667, 0.4919], ["C", 0.1667, 0.6667, 0.478], ["C", 0.3333, 0.0, 0.478], ["C", 0.1667, 0.1667, 0.478], ["C", 0.3333, 0.5, 0.478], ["C", 0.5, 0.8333, 0.478], ["C", 0.5, 0.3333, 0.478], ["C", 0.6667, 0.6667, 0.478], ["C", 0.8333, 0.0, 0.478], ["C", 0.6667, 0.1667, 0.478], ["C", 0.8333, 0.5, 0.478], ["C", 0.0, 0.8333, 0.478], ["C", 0.0, 0.3333, 0.478], ["Si", 0.1667, 0.6667, 0.4365], ["Si", 0.3333, 0.0, 0.4365], ["Si", 0.1667, 0.1667, 0.4365], ["Si", 0.3333, 0.5, 0.4365], ["Si", 0.5, 0.8333, 0.4365], ["Si", 0.5, 0.3333, 0.4365], ["Si", 0.6667, 0.6667, 0.4365], ["Si", 0.8333, 0.0, 0.4365], ["Si", 0.6667, 0.1667, 0.4365], ["Si", 0.8333, 0.5, 0.4365], ["Si", 0.0, 0.8333, 0.4365], ["Si", 0.0, 0.3333, 0.4365], ["C", 1.0, 0.5, 0.4228], ["C", 0.1667, 0.8333, 0.4228], ["C", 0.0, 0.0, 0.4228], ["C", 0.1667, 0.3333, 0.4228], ["C", 0.3333, 0.6667, 0.4228], ["C", 0.3333, 0.1667, 0.4228], ["C", 0.5, 0.5, 0.4228], ["C", 0.6667, 0.8333, 0.4228], ["C", 0.5, 1.0, 0.4228], ["C", 0.6667, 0.3333, 0.4228], ["C", 0.8333, 0.6667, 0.4228], ["C", 0.8333, 0.1667, 0.4228], ["Si", 1.0, 0.5, 0.3811], ["Si", 0.1667, 0.8333, 0.3811], ["Si", 0.0, 0.0, 0.3811], ["Si", 0.1667, 0.3333, 0.3811], ["Si", 0.3333, 0.6667, 0.3811], ["Si", 0.3333, 0.1667, 0.3811], ["Si", 0.5, 0.5, 0.3811], ["Si", 0.6667, 0.8333, 0.3811], ["Si", 0.5, 1.0, 0.3811], ["Si", 0.6667, 0.3333, 0.3811], ["Si", 0.8333, 0.6667, 0.3811], ["Si", 0.8333, 0.1667, 0.3811], ["C", 0.1667, 0.6667, 0.3673], ["C", 0.3333, 0.0, 0.3673], ["C", 0.1667, 0.1667, 0.3673], ["C", 0.3333, 0.5, 0.3673], ["C", 0.5, 0.8333, 0.3673], ["C", 0.5, 0.3333, 0.3673], ["C", 0.6667, 0.6667, 0.3673], ["C", 0.8333, 0.0, 0.3673], ["C", 0.6667, 0.1667, 0.3673], ["C", 0.8333, 0.5, 0.3673], ["C", 0.0, 0.8333, 0.3673], ["C", 0.0, 0.3333, 0.3673], ["H", 0.1667, 0.6667, 0.3437], ["H", 0.3333, 0.0, 0.3437], ["H", 0.1667, 0.1667, 0.3437], ["H", 0.3333, 0.5, 0.3437], ["H", 0.5, 0.8333, 0.3437], ["H", 0.5, 0.3333, 0.3437], ["H", 0.6667, 0.6667, 0.3437], ["H", 0.8333, 0.0, 0.3437], ["H", 0.6667, 0.1667, 0.3437], ["H", 0.8333, 0.5, 0.3437], ["H", 0.0, 0.8333, 0.3437], ["H", 0.0, 0.3333, 0.3437], ["Si", 0.0061, 0.5079, 0.9984], ["Si", 0.1674, 0.8374, 0.0003], ["Si", 0.0057, 0.0054, 0.0015], ["Si", 0.1694, 0.3342, 1.0], ["Si", 0.3374, 0.6717, 1.0], ["Si", 0.3353, 0.1703, 0.0008], ["Si", 0.5037, 0.5087, 0.9995], ["Si", 0.6746, 0.843, 0.0002], ["Si", 0.5004, 0.0042, 0.0012], ["Si", 0.6731, 0.3368, 0.9995], ["Si", 0.8302, 0.6689, 0.9984], ["Si", 0.835, 0.1679, 0.9995], ["C", 0.1705, 0.6715, 0.0141], ["C", 0.334, 0.0037, 0.0144], ["C", 0.1706, 0.1707, 0.0155], ["C", 0.3348, 0.5029, 0.0132], ["C", 0.5044, 0.8378, 0.0135], ["C", 0.5046, 0.3387, 0.0124], ["C", 0.6688, 0.673, 0.0139], ["C", 0.8388, 0.0058, 0.0146], ["C", 0.6697, 0.1697, 0.0139], ["C", 0.8372, 0.5053, 0.0127], ["C", 0.9983, 0.8339, 0.0131], ["C", 0.0017, 0.3371, 0.0121], ["Si", 0.1671, 0.6672, 0.0553], ["Si", 0.3331, 0.0005, 0.0556], ["Si", 0.1673, 0.1673, 0.0561], ["Si", 0.3334, 0.5003, 0.0551], ["Si", 0.5007, 0.8338, 0.0553], ["Si", 0.5009, 0.3344, 0.0549], ["Si", 0.6672, 0.6679, 0.0553], ["Si", 0.8342, 0.001, 0.0557], ["Si", 0.6674, 0.1673, 0.0554], ["Si", 0.8343, 0.5013, 0.0547], ["Si", 0.9991, 0.8327, 0.0551], ["Si", 0.0002, 0.334, 0.0547], ["C", 0.1667, 0.5, 0.0691], ["C", 0.3333, 0.8333, 0.0691], ["C", 0.1667, 1.0, 0.0691], ["C", 0.3333, 0.3333, 0.0691], ["C", 0.5, 0.6667, 0.0691], ["C", 0.5, 0.1667, 0.0691], ["C", 0.6667, 0.5, 0.0691], ["C", 0.8333, 0.8333, 0.0691], ["C", 0.6667, 1.0, 0.0691], ["C", 0.8333, 0.3333, 0.0691], ["C", 0.0, 0.6667, 0.0691], ["C", 0.0, 0.1667, 0.0691], ["Si", 0.1667, 0.5, 0.1107], ["Si", 0.3333, 0.8333, 0.1107], ["Si", 0.1667, 1.0, 0.1107], ["Si", 0.3333, 0.3333, 0.1107], ["Si", 0.5, 0.6667, 0.1107], ["Si", 0.5, 0.1667, 0.1107], ["Si", 0.6667, 0.5, 0.1107], ["Si", 0.8333, 0.8333, 0.1107], ["Si", 0.6667, 1.0, 0.1107], ["Si", 0.8333, 0.3333, 0.1107], ["Si", 0.0, 0.6667, 0.1107], ["Si", 0.0, 0.1667, 0.1107], ["C", 0.1667, 0.6667, 0.1246], ["C", 0.3333, 0.0, 0.1246], ["C", 0.1667, 0.1667, 0.1246], ["C", 0.3333, 0.5, 0.1246], ["C", 0.5, 0.8333, 0.1246], ["C", 0.5, 0.3333, 0.1246], ["C", 0.6667, 0.6667, 0.1246], ["C", 0.8333, 0.0, 0.1246], ["C", 0.6667, 0.1667, 0.1246], ["C", 0.8333, 0.5, 0.1246], ["C", 0.0, 0.8333, 0.1246], ["C", 0.0, 0.3333, 0.1246], ["Si", 0.1667, 0.6667, 0.1661], ["Si", 0.3333, 0.0, 0.1661], ["Si", 0.1667, 0.1667, 0.1661], ["Si", 0.3333, 0.5, 0.1661], ["Si", 0.5, 0.8333, 0.1661], ["Si", 0.5, 0.3333, 0.1661], ["Si", 0.6667, 0.6667, 0.1661], ["Si", 0.8333, 0.0, 0.1661], ["Si", 0.6667, 0.1667, 0.1661], ["Si", 0.8333, 0.5, 0.1661], ["Si", 0.0, 0.8333, 0.1661], ["Si", 0.0, 0.3333, 0.1661], ["C", 1.0, 0.5, 0.1798], ["C", 0.1667, 0.8333, 0.1798], ["C", 0.0, 0.0, 0.1798], ["C", 0.1667, 0.3333, 0.1798], ["C", 0.3333, 0.6667, 0.1798], ["C", 0.3333, 0.1667, 0.1798], ["C", 0.5, 0.5, 0.1798], ["C", 0.6667, 0.8333, 0.1798], ["C", 0.5, 1.0, 0.1798], ["C", 0.6667, 0.3333, 0.1798], ["C", 0.8333, 0.6667, 0.1798], ["C", 0.8333, 0.1667, 0.1798], ["Si", 1.0, 0.5, 0.2215], ["Si", 0.1667, 0.8333, 0.2215], ["Si", 0.0, 0.0, 0.2215], ["Si", 0.1667, 0.3333, 0.2215], ["Si", 0.3333, 0.6667, 0.2215], ["Si", 0.3333, 0.1667, 0.2215], ["Si", 0.5, 0.5, 0.2215], ["Si", 0.6667, 0.8333, 0.2215], ["Si", 0.5, 1.0, 0.2215], ["Si", 0.6667, 0.3333, 0.2215], ["Si", 0.8333, 0.6667, 0.2215], ["Si", 0.8333, 0.1667, 0.2215], ["C", 0.1667, 0.6667, 0.2353], ["C", 0.3333, 0.0, 0.2353], ["C", 0.1667, 0.1667, 0.2353], ["C", 0.3333, 0.5, 0.2353], ["C", 0.5, 0.8333, 0.2353], ["C", 0.5, 0.3333, 0.2353], ["C", 0.6667, 0.6667, 0.2353], ["C", 0.8333, 0.0, 0.2353], ["C", 0.6667, 0.1667, 0.2353], ["C", 0.8333, 0.5, 0.2353], ["C", 0.0, 0.8333, 0.2353], ["C", 0.0, 0.3333, 0.2353], ["H", 0.1667, 0.6667, 0.2589], ["H", 0.3333, 0.0, 0.2589], ["H", 0.1667, 0.1667, 0.2589], ["H", 0.3333, 0.5, 0.2589], ["H", 0.5, 0.8333, 0.2589], ["H", 0.5, 0.3333, 0.2589], ["H", 0.6667, 0.6667, 0.2589], ["H", 0.8333, 0.0, 0.2589], ["H", 0.6667, 0.1667, 0.2589], ["H", 0.8333, 0.5, 0.2589], ["H", 0.0, 0.8333, 0.2589], ["H", 0.0, 0.3333, 0.2589], ["Si", 0.173, 0.1655, 0.9518], ["O", 0.4503, 0.7518, 0.8679], ["O", 0.6497, 0.3537, 0.6389], ["O", 0.994, 0.2072, 0.6808], ["Si", 0.7636, 0.0065, 0.9418], ["O", 0.5033, 0.4978, 0.6371], ["O", 0.0645, 0.7903, 0.7494], ["O", 0.3605, 0.5943, 0.721], ["Si", 0.6722, 0.339, 0.9287], ["Si", 0.015, 0.5171, 0.6728], ["Si", 0.5035, 0.0212, 0.9308], ["O", 0.9948, 0.8898, 0.8163], ["O", 0.7606, 0.8446, 0.8468], ["Hf", 0.5067, 0.1465, 0.8206], ["Hf", 0.6525, 0.3207, 0.7501], ["O", 0.0277, 0.0252, 0.9656], ["O", 0.9593, 0.3392, 0.7866], ["O", 0.5705, 0.533, 0.8595], ["Si", 0.4898, 0.8342, 0.6523], ["O", 0.4734, 0.1456, 0.7334], ["O", 0.1283, 0.0132, 0.6881], ["O", 0.6984, 0.867, 0.9643], ["O", 0.9575, 0.5623, 0.8492], ["O", 0.2728, 0.7886, 0.8229], ["Hf", 0.548, 0.0091, 0.7172], ["O", 0.6744, 0.348, 0.8431], ["O", 0.7698, 0.8623, 0.7868], ["O", 0.5439, 0.1794, 0.919], ["O", 0.0168, 0.121, 0.8652], ["O", 0.8815, 0.0315, 0.9166], ["O", 0.8974, 0.0847, 0.8131], ["O", 0.9843, 0.6044, 0.7934], ["Hf", 0.2639, 0.976, 0.7486], ["O", 0.836, 0.1898, 0.6373], ["O", 0.3141, 0.8105, 0.7587], ["O", 0.321, 0.9141, 0.7106], ["O", 0.4925, 0.9775, 0.6377], ["O", 0.517, 0.5334, 0.9639], ["O", 0.1523, 0.629, 0.8992], ["Hf", 0.0618, 0.115, 0.7168], ["O", 0.1552, 0.4931, 0.6799], ["O", 0.0677, 0.6572, 0.6924], ["Hf", 0.9848, 0.4471, 0.8854], ["Hf", 0.2989, 0.2717, 0.786], ["O", 0.7297, 0.189, 0.7401], ["O", 0.2991, 0.1417, 0.639], ["O", 0.631, 0.9884, 0.9211], ["Si", 0.8577, 0.9131, 0.8182], ["O", 0.1583, 0.861, 0.6396], ["O", 0.6577, 0.7096, 0.9167], ["O", 0.5947, 0.9199, 0.751], ["Si", 0.6555, 0.5994, 0.9414], ["O", 0.6801, 0.2938, 0.791], ["O", 0.6356, 0.6584, 0.7349], ["Hf", 0.3294, 0.8484, 0.8721], ["O", 0.4927, 0.0089, 0.9658], ["O", 0.1897, 0.1255, 0.7506], ["O", 0.8719, 0.9851, 0.733], ["Hf", 0.6364, 0.6518, 0.777], ["O", 0.0458, 0.3165, 0.9018], ["Hf", 0.6098, 0.7203, 0.8753], ["Si", 0.0819, 0.3917, 0.7609], ["O", 0.5968, 0.4747, 0.6875], ["O", 0.2367, 0.4084, 0.7683], ["O", 0.0041, 0.251, 0.7398], ["O", 0.4741, 0.6592, 0.7937], ["O", 0.35, 0.6914, 0.6373], ["O", 0.142, 0.8439, 0.8674], ["O", 0.6344, 0.8346, 0.6388], ["Si", 0.0203, 0.2087, 0.8357], ["O", 0.3546, 0.8923, 0.9167], ["O", 0.3417, 0.0835, 0.7896], ["O", 0.3172, 0.1678, 0.9645], ["O", 0.1621, 0.1579, 0.9164], ["O", 0.4617, 0.8212, 0.687], ["O", 0.6967, 0.0803, 0.6858], ["Si", 0.9883, 0.6208, 0.7573], ["O", 0.0127, 0.0016, 0.6377], ["O", 0.0038, 0.5252, 0.6376], ["O", 0.4899, 0.3974, 0.7578], ["O", 0.7881, 0.633, 0.6399], ["Hf", 0.4655, 0.49, 0.7185], ["O", 0.0902, 0.5435, 0.7467], ["Si", 0.0253, 0.1571, 0.9002], ["O", 0.9611, 0.3223, 0.8443], ["Hf", 0.0713, 0.7629, 0.8298], ["O", 0.0255, 0.5276, 0.9628], ["O", 0.338, 0.6774, 0.964], ["O", 0.1654, 0.8364, 0.9646], ["Hf", 0.8661, 0.4125, 0.8162], ["O", 0.8024, 0.6605, 0.9622], ["Hf", 0.4306, 0.8178, 0.7927], ["Si", 0.1525, 0.0017, 0.6536], ["O", 0.1732, 0.3106, 0.9642], ["O", 0.6317, 0.4621, 0.9218], ["Hf", 0.2561, 0.6986, 0.7139], ["O", 0.5757, 0.0147, 0.8052], ["O", 0.1691, 0.2624, 0.8186], ["O", 0.4539, 0.3249, 0.8187], ["O", 0.4456, 0.0461, 0.8577], ["Hf", 0.1909, 0.6941, 0.9417], ["Si", 0.6035, 0.4509, 0.8341], ["Si", 0.8396, 0.2072, 0.6724], ["O", 0.8706, 0.3671, 0.6824], ["Hf", 0.8015, 0.0672, 0.7626], ["O", 0.8245, 0.1486, 0.9634], ["Si", 0.638, 0.491, 0.6533], ["Si", 0.1606, 0.3466, 0.6727], ["O", 0.1786, 0.3382, 0.638], ["O", 0.2569, 0.3201, 0.6963], ["O", 0.7061, 0.5625, 0.8085], ["O", 0.8171, 0.3827, 0.9099], ["O", 0.6886, 0.3346, 0.964], ["O", 0.8256, 0.5195, 0.7455]]}, "structure_after_r2scan": {"lattice_angstrom": [[9.228, 5.328, 0.0], [-9.228, 5.328, 0.0], [0.0, 0.0, 45.478]], "sites_fractional": [["Si", 0.998, 0.5007, 0.6025], ["Si", 0.1627, 0.8327, 0.6031], ["Si", 0.9972, 0.9969, 0.6022], ["Si", 0.1658, 0.3305, 0.602], ["Si", 0.3323, 0.6667, 0.6015], ["Si", 0.3269, 0.161, 0.603], ["Si", 0.4957, 0.4974, 0.6017], ["Si", 0.6606, 0.8307, 0.6024], ["Si", 0.4958, 0.9945, 0.6024], ["Si", 0.6613, 0.3318, 0.6029], ["Si", 0.8241, 0.6594, 0.6039], ["Si", 0.8317, 0.1675, 0.6023], ["C", 0.1646, 0.667, 0.5894], ["C", 0.3309, 0.9975, 0.5889], ["C", 0.1633, 0.1641, 0.5883], ["C", 0.3303, 0.4985, 0.5888], ["C", 0.4977, 0.8318, 0.5872], ["C", 0.4939, 0.3288, 0.5889], ["C", 0.6632, 0.6656, 0.5888], ["C", 0.8304, 0.9985, 0.5899], ["C", 0.6629, 0.1651, 0.5899], ["C", 0.8301, 0.4972, 0.589], ["C", 0.9932, 0.8272, 0.5895], ["C", 0.9995, 0.3337, 0.5892], ["Si", 0.1664, 0.6673, 0.5474], ["Si", 0.333, 0.9995, 0.5474], ["Si", 0.1663, 0.1663, 0.5471], ["Si", 0.3331, 0.4998, 0.5471], ["Si", 0.4996, 0.8331, 0.5466], ["Si", 0.4984, 0.3318, 0.5473], ["Si", 0.6664, 0.6668, 0.5473], ["Si", 0.8328, 0.9995, 0.5476], ["Si", 0.6656, 0.1665, 0.5476], ["Si", 0.8328, 0.4997, 0.5475], ["Si", 0.9982, 0.8314, 0.5476], ["Si", 0.0001, 0.3335, 0.5474], ["C", 0.1667, 0.5, 0.5335], ["C", 0.3333, 0.8333, 0.5335], ["C", 0.1667, 1.0, 0.5335], ["C", 0.3333, 0.3333, 0.5335], ["C", 0.5, 0.6667, 0.5335], ["C", 0.5, 0.1667, 0.5335], ["C", 0.6667, 0.5, 0.5335], ["C", 0.8333, 0.8333, 0.5335], ["C", 0.6667, 1.0, 0.5335], ["C", 0.8333, 0.3333, 0.5335], ["C", 0.0, 0.6667, 0.5335], ["C", 0.0, 0.1667, 0.5335], ["Si", 0.1667, 0.5, 0.4919], ["Si", 0.3333, 0.8333, 0.4919], ["Si", 0.1667, 1.0, 0.4919], ["Si", 0.3333, 0.3333, 0.4919], ["Si", 0.5, 0.6667, 0.4919], ["Si", 0.5, 0.1667, 0.4919], ["Si", 0.6667, 0.5, 0.4919], ["Si", 0.8333, 0.8333, 0.4919], ["Si", 0.6667, 1.0, 0.4919], ["Si", 0.8333, 0.3333, 0.4919], ["Si", 0.0, 0.6667, 0.4919], ["Si", 0.0, 0.1667, 0.4919], ["C", 0.1667, 0.6667, 0.478], ["C", 0.3333, 0.0, 0.478], ["C", 0.1667, 0.1667, 0.478], ["C", 0.3333, 0.5, 0.478], ["C", 0.5, 0.8333, 0.478], ["C", 0.5, 0.3333, 0.478], ["C", 0.6667, 0.6667, 0.478], ["C", 0.8333, 0.0, 0.478], ["C", 0.6667, 0.1667, 0.478], ["C", 0.8333, 0.5, 0.478], ["C", 0.0, 0.8333, 0.478], ["C", 0.0, 0.3333, 0.478], ["Si", 0.1667, 0.6667, 0.4365], ["Si", 0.3333, 0.0, 0.4365], ["Si", 0.1667, 0.1667, 0.4365], ["Si", 0.3333, 0.5, 0.4365], ["Si", 0.5, 0.8333, 0.4365], ["Si", 0.5, 0.3333, 0.4365], ["Si", 0.6667, 0.6667, 0.4365], ["Si", 0.8333, 0.0, 0.4365], ["Si", 0.6667, 0.1667, 0.4365], ["Si", 0.8333, 0.5, 0.4365], ["Si", 0.0, 0.8333, 0.4365], ["Si", 0.0, 0.3333, 0.4365], ["C", 1.0, 0.5, 0.4228], ["C", 0.1667, 0.8333, 0.4228], ["C", 0.0, 0.0, 0.4228], ["C", 0.1667, 0.3333, 0.4228], ["C", 0.3333, 0.6667, 0.4228], ["C", 0.3333, 0.1667, 0.4228], ["C", 0.5, 0.5, 0.4228], ["C", 0.6667, 0.8333, 0.4228], ["C", 0.5, 1.0, 0.4228], ["C", 0.6667, 0.3333, 0.4228], ["C", 0.8333, 0.6667, 0.4228], ["C", 0.8333, 0.1667, 0.4228], ["Si", 1.0, 0.5, 0.3811], ["Si", 0.1667, 0.8333, 0.3811], ["Si", 0.0, 0.0, 0.3811], ["Si", 0.1667, 0.3333, 0.3811], ["Si", 0.3333, 0.6667, 0.3811], ["Si", 0.3333, 0.1667, 0.3811], ["Si", 0.5, 0.5, 0.3811], ["Si", 0.6667, 0.8333, 0.3811], ["Si", 0.5, 1.0, 0.3811], ["Si", 0.6667, 0.3333, 0.3811], ["Si", 0.8333, 0.6667, 0.3811], ["Si", 0.8333, 0.1667, 0.3811], ["C", 0.1667, 0.6667, 0.3673], ["C", 0.3333, 0.0, 0.3673], ["C", 0.1667, 0.1667, 0.3673], ["C", 0.3333, 0.5, 0.3673], ["C", 0.5, 0.8333, 0.3673], ["C", 0.5, 0.3333, 0.3673], ["C", 0.6667, 0.6667, 0.3673], ["C", 0.8333, 0.0, 0.3673], ["C", 0.6667, 0.1667, 0.3673], ["C", 0.8333, 0.5, 0.3673], ["C", 0.0, 0.8333, 0.3673], ["C", 0.0, 0.3333, 0.3673], ["H", 0.1667, 0.6667, 0.3437], ["H", 0.3333, 0.0, 0.3437], ["H", 0.1667, 0.1667, 0.3437], ["H", 0.3333, 0.5, 0.3437], ["H", 0.5, 0.8333, 0.3437], ["H", 0.5, 0.3333, 0.3437], ["H", 0.6667, 0.6667, 0.3437], ["H", 0.8333, 0.0, 0.3437], ["H", 0.6667, 0.1667, 0.3437], ["H", 0.8333, 0.5, 0.3437], ["H", 0.0, 0.8333, 0.3437], ["H", 0.0, 0.3333, 0.3437], ["Si", 0.0054, 0.5046, 0.9987], ["Si", 0.1674, 0.8346, 0.0001], ["Si", 0.0056, 0.0031, 0.0017], ["Si", 0.1695, 0.3321, 0.0001], ["Si", 0.3371, 0.669, 0.0002], ["Si", 0.3355, 0.1681, 0.001], ["Si", 0.5037, 0.5056, 0.9997], ["Si", 0.6739, 0.8399, 0.0003], ["Si", 0.5, 0.0016, 0.001], ["Si", 0.6728, 0.3337, 0.9995], ["Si", 0.8299, 0.6662, 0.9987], ["Si", 0.8349, 0.1646, 0.9994], ["C", 0.1701, 0.669, 0.0142], ["C", 0.3339, 0.0013, 0.0142], ["C", 0.1706, 0.1688, 0.0156], ["C", 0.3351, 0.5007, 0.0132], ["C", 0.5041, 0.8358, 0.0135], ["C", 0.5049, 0.3365, 0.0125], ["C", 0.6685, 0.6705, 0.014], ["C", 0.8386, 0.003, 0.0146], ["C", 0.6694, 0.1669, 0.0137], ["C", 0.8367, 0.5027, 0.0127], ["C", 0.9986, 0.8318, 0.013], ["C", 0.0016, 0.3344, 0.0121], ["Si", 0.1671, 0.6669, 0.0553], ["Si", 0.333, 0.9999, 0.0555], ["Si", 0.1673, 0.1671, 0.0561], ["Si", 0.3334, 0.4999, 0.0551], ["Si", 0.5007, 0.8335, 0.0552], ["Si", 0.501, 0.3339, 0.0548], ["Si", 0.6671, 0.6675, 0.0553], ["Si", 0.8342, 0.0005, 0.0556], ["Si", 0.6673, 0.1667, 0.0552], ["Si", 0.8342, 0.5008, 0.0547], ["Si", 0.9991, 0.8323, 0.055], ["Si", 0.0, 0.3334, 0.0546], ["C", 0.1667, 0.5, 0.0691], ["C", 0.3333, 0.8333, 0.0691], ["C", 0.1667, 1.0, 0.0691], ["C", 0.3333, 0.3333, 0.0691], ["C", 0.5, 0.6667, 0.0691], ["C", 0.5, 0.1667, 0.0691], ["C", 0.6667, 0.5, 0.0691], ["C", 0.8333, 0.8333, 0.0691], ["C", 0.6667, 1.0, 0.0691], ["C", 0.8333, 0.3333, 0.0691], ["C", 0.0, 0.6667, 0.0691], ["C", 0.0, 0.1667, 0.0691], ["Si", 0.1667, 0.5, 0.1107], ["Si", 0.3333, 0.8333, 0.1107], ["Si", 0.1667, 1.0, 0.1107], ["Si", 0.3333, 0.3333, 0.1107], ["Si", 0.5, 0.6667, 0.1107], ["Si", 0.5, 0.1667, 0.1107], ["Si", 0.6667, 0.5, 0.1107], ["Si", 0.8333, 0.8333, 0.1107], ["Si", 0.6667, 1.0, 0.1107], ["Si", 0.8333, 0.3333, 0.1107], ["Si", 0.0, 0.6667, 0.1107], ["Si", 0.0, 0.1667, 0.1107], ["C", 0.1667, 0.6667, 0.1246], ["C", 0.3333, 0.0, 0.1246], ["C", 0.1667, 0.1667, 0.1246], ["C", 0.3333, 0.5, 0.1246], ["C", 0.5, 0.8333, 0.1246], ["C", 0.5, 0.3333, 0.1246], ["C", 0.6667, 0.6667, 0.1246], ["C", 0.8333, 0.0, 0.1246], ["C", 0.6667, 0.1667, 0.1246], ["C", 0.8333, 0.5, 0.1246], ["C", 0.0, 0.8333, 0.1246], ["C", 0.0, 0.3333, 0.1246], ["Si", 0.1667, 0.6667, 0.1661], ["Si", 0.3333, 0.0, 0.1661], ["Si", 0.1667, 0.1667, 0.1661], ["Si", 0.3333, 0.5, 0.1661], ["Si", 0.5, 0.8333, 0.1661], ["Si", 0.5, 0.3333, 0.1661], ["Si", 0.6667, 0.6667, 0.1661], ["Si", 0.8333, 0.0, 0.1661], ["Si", 0.6667, 0.1667, 0.1661], ["Si", 0.8333, 0.5, 0.1661], ["Si", 0.0, 0.8333, 0.1661], ["Si", 0.0, 0.3333, 0.1661], ["C", 1.0, 0.5, 0.1798], ["C", 0.1667, 0.8333, 0.1798], ["C", 0.0, 0.0, 0.1798], ["C", 0.1667, 0.3333, 0.1798], ["C", 0.3333, 0.6667, 0.1798], ["C", 0.3333, 0.1667, 0.1798], ["C", 0.5, 0.5, 0.1798], ["C", 0.6667, 0.8333, 0.1798], ["C", 0.5, 1.0, 0.1798], ["C", 0.6667, 0.3333, 0.1798], ["C", 0.8333, 0.6667, 0.1798], ["C", 0.8333, 0.1667, 0.1798], ["Si", 1.0, 0.5, 0.2215], ["Si", 0.1667, 0.8333, 0.2215], ["Si", 0.0, 0.0, 0.2215], ["Si", 0.1667, 0.3333, 0.2215], ["Si", 0.3333, 0.6667, 0.2215], ["Si", 0.3333, 0.1667, 0.2215], ["Si", 0.5, 0.5, 0.2215], ["Si", 0.6667, 0.8333, 0.2215], ["Si", 0.5, 1.0, 0.2215], ["Si", 0.6667, 0.3333, 0.2215], ["Si", 0.8333, 0.6667, 0.2215], ["Si", 0.8333, 0.1667, 0.2215], ["C", 0.1667, 0.6667, 0.2353], ["C", 0.3333, 0.0, 0.2353], ["C", 0.1667, 0.1667, 0.2353], ["C", 0.3333, 0.5, 0.2353], ["C", 0.5, 0.8333, 0.2353], ["C", 0.5, 0.3333, 0.2353], ["C", 0.6667, 0.6667, 0.2353], ["C", 0.8333, 0.0, 0.2353], ["C", 0.6667, 0.1667, 0.2353], ["C", 0.8333, 0.5, 0.2353], ["C", 0.0, 0.8333, 0.2353], ["C", 0.0, 0.3333, 0.2353], ["H", 0.1667, 0.6667, 0.2589], ["H", 0.3333, 0.0, 0.2589], ["H", 0.1667, 0.1667, 0.2589], ["H", 0.3333, 0.5, 0.2589], ["H", 0.5, 0.8333, 0.2589], ["H", 0.5, 0.3333, 0.2589], ["H", 0.6667, 0.6667, 0.2589], ["H", 0.8333, 0.0, 0.2589], ["H", 0.6667, 0.1667, 0.2589], ["H", 0.8333, 0.5, 0.2589], ["H", 0.0, 0.8333, 0.2589], ["H", 0.0, 0.3333, 0.2589], ["Si", 0.1743, 0.1633, 0.9521], ["O", 0.4495, 0.7225, 0.8683], ["O", 0.6519, 0.3479, 0.6389], ["O", 0.9973, 0.1924, 0.6812], ["Si", 0.765, 0.0, 0.9419], ["O", 0.5053, 0.4926, 0.6376], ["O", 0.0709, 0.7676, 0.7493], ["O", 0.3647, 0.575, 0.721], ["Si", 0.6724, 0.3315, 0.9286], ["Si", 0.0162, 0.5025, 0.673], ["Si", 0.504, 0.0149, 0.9305], ["O", 0.0009, 0.8677, 0.8167], ["O", 0.7634, 0.8216, 0.8466], ["Hf", 0.511, 0.1197, 0.8203], ["Hf", 0.6596, 0.2968, 0.7498], ["O", 0.0288, 0.0237, 0.9659], ["O", 0.9643, 0.3177, 0.7864], ["O", 0.5755, 0.5065, 0.8599], ["Si", 0.4919, 0.825, 0.6519], ["O", 0.4791, 0.1194, 0.7351], ["O", 0.134, 0.997, 0.6878], ["O", 0.6972, 0.861, 0.9643], ["O", 0.9636, 0.5433, 0.8481], ["O", 0.2833, 0.7659, 0.822], ["Hf", 0.5535, 0.9848, 0.7177], ["O", 0.6785, 0.3205, 0.8433], ["O", 0.7767, 0.8362, 0.7868], ["O", 0.5412, 0.173, 0.919], ["O", 0.0192, 0.1022, 0.8653], ["O", 0.881, 0.0159, 0.9169], ["O", 0.902, 0.0611, 0.813], ["O", 0.9903, 0.5817, 0.7926], ["Hf", 0.2686, 0.9538, 0.7487], ["O", 0.8381, 0.1802, 0.6377], ["O", 0.32, 0.7868, 0.7584], ["O", 0.3264, 0.8936, 0.7107], ["O", 0.4925, 0.9692, 0.6384], ["O", 0.5173, 0.5272, 0.9639], ["O", 0.1519, 0.6111, 0.8995], ["Hf", 0.0668, 0.0956, 0.7165], ["O", 0.1569, 0.4779, 0.6805], ["O", 0.0683, 0.6396, 0.6936], ["Hf", 0.9842, 0.4318, 0.8853], ["Hf", 0.3036, 0.248, 0.7861], ["O", 0.7366, 0.1648, 0.7404], ["O", 0.3004, 0.1348, 0.639], ["O", 0.6357, 0.9885, 0.9211], ["Si", 0.8631, 0.8897, 0.8182], ["O", 0.159, 0.8518, 0.6392], ["O", 0.6583, 0.701, 0.9164], ["O", 0.6002, 0.8954, 0.7516], ["Si", 0.6562, 0.5929, 0.9417], ["O", 0.6833, 0.2689, 0.7905], ["O", 0.6385, 0.6385, 0.7356], ["Hf", 0.3356, 0.8265, 0.8722], ["O", 0.4914, 0.0037, 0.9655], ["O", 0.1963, 0.1049, 0.7502], ["O", 0.8792, 0.9633, 0.7333], ["Hf", 0.6445, 0.6241, 0.7773], ["O", 0.0374, 0.2968, 0.9017], ["Hf", 0.6115, 0.6946, 0.8746], ["Si", 0.0881, 0.3703, 0.761], ["O", 0.602, 0.463, 0.6873], ["O", 0.2431, 0.3879, 0.7688], ["O", 0.0117, 0.2294, 0.7401], ["O", 0.4853, 0.6351, 0.7946], ["O", 0.3503, 0.6834, 0.6374], ["O", 0.1496, 0.8221, 0.8661], ["O", 0.637, 0.8285, 0.6385], ["Si", 0.0237, 0.1883, 0.8355], ["O", 0.3581, 0.8816, 0.9161], ["O", 0.3409, 0.0562, 0.7904], ["O", 0.3179, 0.1656, 0.9648], ["O", 0.1639, 0.1509, 0.9168], ["O", 0.4682, 0.8044, 0.6868], ["O", 0.7027, 0.0638, 0.6864], ["Si", 0.9934, 0.5978, 0.7566], ["O", 0.0152, 0.9953, 0.638], ["O", 0.0041, 0.5141, 0.6382], ["O", 0.496, 0.3761, 0.7579], ["O", 0.7896, 0.6286, 0.6399], ["Hf", 0.4706, 0.4723, 0.7187], ["O", 0.0945, 0.5204, 0.7463], ["Si", 0.0237, 0.1405, 0.9002], ["O", 0.9652, 0.3022, 0.8439], ["Hf", 0.0821, 0.7421, 0.8285], ["O", 0.0252, 0.523, 0.963], ["O", 0.3362, 0.6726, 0.9642], ["O", 0.166, 0.8304, 0.9643], ["Hf", 0.8701, 0.3918, 0.8157], ["O", 0.8024, 0.6563, 0.9625], ["Hf", 0.4404, 0.7931, 0.7916], ["Si", 0.1551, 0.9925, 0.653], ["O", 0.1749, 0.3088, 0.9642], ["O", 0.6344, 0.4565, 0.922], ["Hf", 0.2599, 0.6783, 0.7135], ["O", 0.5827, 0.9903, 0.8049], ["O", 0.1728, 0.2389, 0.8186], ["O", 0.4591, 0.3005, 0.8185], ["O", 0.4568, 0.023, 0.8578], ["Hf", 0.1894, 0.6862, 0.9418], ["Si", 0.6082, 0.424, 0.8345], ["Si", 0.8433, 0.1924, 0.6726], ["O", 0.8736, 0.3515, 0.6832], ["Hf", 0.808, 0.0431, 0.763], ["O", 0.8268, 0.1425, 0.9633], ["Si", 0.6411, 0.4851, 0.653], ["Si", 0.1635, 0.332, 0.6727], ["O", 0.1783, 0.3298, 0.6379], ["O", 0.2606, 0.3037, 0.6957], ["O", 0.7155, 0.5355, 0.8093], ["O", 0.8169, 0.3735, 0.9098], ["O", 0.6895, 0.3288, 0.964], ["O", 0.8295, 0.498, 0.7455]]}, "definitions": "The barrier for holes is the channel's valence edge less the insulator's, and that for electrons is the insulator's conduction edge less the channel's. By our own rule, the glass's valence edge passes over one filled level for every 20 anions, which in oxides usually puts it 0.2 to 0.7 eV under the highest, and with nitrogen can put it further. Its conduction edge passes over up to as many empty levels that are spread over fewer than ten atoms.", "run_times": ["r²SCAN and HSE06 on the channel's crystal (8 atoms): 8 s on 16 vCPUs (Intel Xeon).", "melt, quench and vibrations of the glass with PET-MAD, 6 runs (108 atoms): 848 to 2,033 s each on 4 vCPUs (AMD EPYC, Intel Xeon).", "r²SCAN relaxation of the glass in the DFT code, 6 runs (108 atoms): 125 to 521 s each on 16 vCPUs (AMD EPYC, Intel Xeon).", "levels of the glass in the DFT code, once with HSE06 and twice with dielectric-dependent PBE0, 6 runs (108 atoms): 339 to 556 s each on 16 vCPUs (AMD EPYC).", "melt and quench of the insulator on the channel with PET-MAD, 10 runs (282 atoms): 661 to 1,639 s each on 16 vCPUs (AMD EPYC, Intel Xeon).", "r²SCAN relaxation of the stack in the DFT code, 10 runs (378 atoms): 172 to 456 s each on 16 vCPUs (AMD EPYC, Intel Xeon)."]}